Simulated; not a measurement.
{"formula": "Cu2CdGeS4", "space_group": "Pmn2_1", "property": "Pockels effect", "method": {"name": "r²SCAN perturbation theory for χ⁽²⁾, the Raman tensors, the Born charges and the vibrations at Γ, in a clamped cell at 0 K and at low optical frequency", "program": "The DFT code, with our own scripts for combining those by Veithen, Gonze and Ghosez's formula", "known_error": "In our tests on three crystals whose gaps in r²SCAN are under 1.5 eV, CdSe's r was 0.9 times the measured one, GaAs's 1.4 times, and CuCl's had the wrong sign."}, "notes": ["r is in Voigt's notation, with x, y and z along a, b and c. Symmetry gives the entries that aren't listed, and all change sign in the inverted crystal.", "Each largest value is over all polarisations of the light and directions of the field. The field's sense, which isn't given, is the one that makes r positive, and its parts' signs follow that.", "A field E changes the refractive index n by −n³rE/2.", "The remaining notes are on the crystal's structure and ground state.", "r²SCAN puts Cu's and Ag's filled d levels too high, so such a compound's gap is typically 0.6 to 1.1 eV too narrow, and can close."], "caution": "Some of these results are doubtful; see the notes after them.", "values": {"largest_r_pm_per_V": 2.95, "largest_n3r_pm_per_V": 67.9, "largest_n3r_over_the_permittivity_along_the_field_pm_per_V": 6.35, "of_the_largest_r": {"light_polarised": "along c", "field": "along c", "electrons_part_pm_per_V": 2.06, "ions_part_pm_per_V": 0.89, "clamped_permittivity_along_the_field": 10.7, "vibrations_that_give_most": [{"frequency_cm-1": 244, "part_pm_per_V": 0.88, "kinetic_energy": "83% on S"}, {"frequency_cm-1": 262, "part_pm_per_V": 0.66, "kinetic_energy": "82% on S"}, {"frequency_cm-1": 367, "part_pm_per_V": -0.53, "kinetic_energy": "74% on S and 26% on Ge"}]}, "r_pm_per_V": {"r33": -2.95, "r23": 2.16, "r42": 1.55, "r51": 0.86, "r13": 0.62}, "electrons_parts_pm_per_V": {"r33": -2.06, "r23": 1.03, "r42": 1.02, "r51": 0.29, "r13": 0.32}, "ions_parts_pm_per_V": {"r33": -0.89, "r23": 1.12, "r42": 0.53, "r51": 0.57, "r13": 0.3}, "refractive_indices_for_light_polarised": {"along a": 2.721, "along b": 2.821, "along c": 2.844}}, "structure": {"cell": {"a": 7.698, "b": 6.536, "c": 6.294}, "sites": [["Cu", "4b", 0.2492, 0.172, 0], ["Cd", "2a", 0, 0.3423, 0.4983], ["Ge", "2a", 0, 0.6776, 0.9958], ["S", "2a", 0, 0.3451, 0.9027], ["S", "2a", 0, 0.7047, 0.3523], ["S", "4b", 0.2304, 0.8449, 0.8629]], "relaxed_in": "r²SCAN", "starting_structure": "a measured one from the Crystallography Open Database"}, "ground_state": {"method": "r²SCAN", "program": "dft", "energy_above_hull_meV_per_atom": 0, "magnetic_order": "none"}, "notes_on_the_results": {"notes": ["The electrons' response keeps r²SCAN's own gap, which is about 0.8 eV on its k-mesh, though a mesh can miss the band edges. The cell is clamped, as above its acoustic resonances, so the part that a piezoelectric strain adds is left out.", "The product n³r is largest for about the same light and field as r.", "The ratio of n³r to the clamped permittivity along the field is largest for about the same light and field as r.", "The k-points, the basis and the real-space grids leave an error of up to about 13% of the largest entry of χ⁽²⁾ or of the Raman tensors. That is the program's own bound, whose part from the k-points was 2 to 25 times the true error in our tests. Where copper's 3d shell is filled, it lies too high in r²SCAN, which tends to make the gap far too narrow, so the electrons' response may be several times too large."]}, "run_times": {"this_property": ["r²SCAN DFPT Raman tensors and χ⁽²⁾ with their ground state (16 atoms, 48 k-points, 8×8×8 k-mesh for the field's response in a reduced basis): 27 min on 16 vCPUs (AMD EPYC).", "r²SCAN DFPT Γ-point phonons, permittivity and Born charges with their ground state (16 atoms, 72 k-points, 1,440-point k-mesh for the field's response in a reduced basis): 12 min on 16 vCPUs (AMD EPYC).", "Together these used 10 vCPU-hours."]}}